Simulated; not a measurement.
{"material": "amorphous SiO₂/largely crystalline HfO₂ with an oxide layer of 75% La and 25% Hg", "family": "dipole layers between amorphous silica and largely crystalline hafnia", "design": {"dopant": "La", "codopant": "Hg", "share": 25}, "added_cations_1e14_per_cm2": {"Hg": 1.81, "La": 5.44}, "method": "Learned potentials made this structure. NEP89 quenched the two films, and PET-MAD relaxed them, and then, with every mass set to 25 u, melted the middle of the stack at 5000 K, held it at 3200 K for 4.5 ps, cooled it to 1400 K in 9 ps and then to 100 K, and relaxed it. r²SCAN at 500 eV (PAW, Γ point, dipole correction) then relaxed it for up to 12 steps, towards 0.12 eV/Å. Atoms tagged 0 stayed where the potentials put them, and those tagged 2 moved as one body. The undoped stacks' and crystalline oxides' values were calculated beforehand in the DFT code, with the same PAW files. A threshold shift is the vacuum step of a blank, which is the same stack with a layer of HfO₂, less this stack's.", "check_against_measurements": "This method missed its check: for six elements, differences between mean shifts were 0.32 V off, where 0.25 was allowed and predicting no change gives 0.44. That supports a large change's direction, and not its size. The other quantities are unchecked. No measured shift was compared for Hg.", "limits": "There is no silicon channel, gate metal or fixed charge, and the layer was put at the interface by hand. The potentials have no explicit long-range electrostatics. PET-MAD's energies favour large dipoles more than r²SCAN's do, so it probably exaggerates differences between layers. The slab's free faces can set its gap. The melt's height is fixed by an assumed volume for each oxide, which the added thickness mostly repeats.", "note": "This is one small glass. Its step scatters from glass to glass by 0.6 to 1.2 V, depending on the layer, so only the mean of many is a prediction. A state's shares are as the DFT code divides it among the atoms, and another division would give other shares.", "zero_of_the_shifts": "The blank only adds HfO₂ to HfO₂, which should shift nothing, yet its vacuum step lies 0.26 ± 0.05 V from that of the stack with no layer, for an unknown cause. So the zero of these shifts is unsure by about that much, and those from the blank were mostly more negative than the measured ones.", "threshold_shift_of_all_cells_V": {"mean": -0.756, "standard_error": 0.068, "cells": 102, "mean_from_the_stack_with_no_layer": -0.483}, "r2SCAN": {"vacuum_step_hafnia_less_silica_eV": -1.668, "slab_gap_eV": 2.619, "highest_filled_state_shares": {"O": 0.94, "Si": 0.03, "Hf": 0.0, "La": 0.03, "Hg": 0.0}, "lowest_empty_state_shares": {"O": 0.9, "Si": 0.03, "Hf": 0.05, "La": 0.01, "Hg": 0.0}, "threshold_shift_V": 0.392, "largest_force_left_eV_per_angstrom": 1.128, "dopants": {"Hg": {"effective_coordination_number": 1.91, "oxygen_bond_angstrom": 2.252, "share_of_its_oxygens_on_Si": 0.6, "share_of_its_oxygens_on_Hf": 0.4}, "La": {"effective_coordination_number": 4.79, "oxygen_bond_angstrom": 2.358, "share_of_its_oxygens_on_Si": 0.48, "share_of_its_oxygens_on_Hf": 0.56}}, "Si_O_Si_bridges": 42, "oxygens_on_one_Si": 12, "O_O_bonds": 1}, "structure_from_the_learned_potentials": {"cell_angstrom": [10.5, 10.5, 29.0], "elements": "O O O O O O Si O Si Si Si O O O O O Si Si Si O O O O O O Si Si Si O O O Si O O O O Si O O O O Si O O O O Si Si O O Si Si O O Si O O O O O Si Si Si Si O O O Si O O O Si O O Hf O O Hf Hf Hf O O O Hf O O O O Hf O O O Hf O O Hf O O O O Hf O Hf O O Hf O O O O O O Hf Hf Hf O Hf Hf O O O Hf Hf O Hf O O O Hf O Hf O O O O O O O O Hf Hf O O Hf O O O O O La La La O La O La O O O Hg Hg La O", "tags": "0100011001001011101011011001110111101000011011110111000011000001101010102222111211211221221221212221112212222111221111111222111212112121212222111111111111111111111", "positions_angstrom": [[2.609, 7.785, 8.066], [6.183, 1.615, 12.649], [5.663, 5.964, 8.283], [4.306, 8.141, 6.118], [8.296, 1.01, 5.954], [8.183, 3.234, 11.784], [9.853, 0.189, 12.465], [8.242, 5.737, 7.278], [5.286, 4.387, 8.217], [0.504, 4.955, 13.532], [10.488, 8.053, 6.232], [6.395, 3.799, 7.207], [6.256, 6.532, 12.525], [2.153, 3.563, 5.498], [5.068, 3.776, 9.697], [1.142, 9.647, 9.341], [4.736, 6.457, 12.948], [8.825, 5.439, 5.792], [1.281, 8.091, 8.941], [3.838, 4.085, 7.555], [3.977, 1.577, 9.001], [4.38, 7.849, 13.855], [0.274, 1.742, 5.788], [8.718, 1.144, 13.194], [9.515, 9.199, 13.07], [6.728, 1.001, 6.285], [0.624, 3.317, 6.032], [3.44, 9.131, 13.511], [7.752, 7.062, 9.478], [9.698, 0.179, 10.779], [6.477, 1.127, 7.913], [5.251, 0.567, 8.888], [3.648, 6.551, 11.688], [5.703, 0.285, 10.409], [7.362, 3.116, 14.414], [6.797, 8.0, 7.302], [0.889, 3.283, 9.141], [1.538, 8.068, 5.714], [9.853, 0.628, 7.982], [2.889, 5.972, 6.043], [6.051, 10.086, 5.861], [2.132, 7.115, 11.799], [1.015, 1.707, 9.511], [4.785, 4.361, 5.138], [3.571, 2.473, 11.534], [2.354, 3.767, 9.636], [3.707, 2.882, 10.002], [0.11, 0.387, 9.423], [9.567, 6.902, 5.494], [10.067, 3.79, 9.907], [5.714, 0.177, 12.031], [9.492, 4.13, 11.388], [9.976, 4.324, 5.462], [4.895, 9.647, 8.182], [7.15, 6.618, 8.095], [6.222, 2.207, 5.301], [1.316, 6.176, 12.833], [1.371, 7.261, 10.347], [7.487, 4.775, 5.029], [0.604, 3.731, 7.586], [3.409, 4.463, 6.021], [5.507, 8.925, 6.864], [6.265, 3.812, 5.587], [7.606, 2.336, 13.015], [2.25, 8.589, 12.515], [0.049, 7.833, 7.884], [0.804, 0.72, 12.879], [2.859, 7.511, 6.482], [9.248, 5.668, 11.544], [9.984, 9.557, 5.883], [4.223, 10.379, 12.742], [9.77, 0.587, 6.375], [8.872, 3.577, 21.957], [1.879, 8.828, 21.964], [7.122, 10.242, 22.443], [3.622, 1.182, 23.971], [0.141, 10.028, 20.219], [1.857, 3.256, 19.874], [2.012, 4.031, 16.538], [5.374, 2.329, 23.545], [3.45, 5.383, 16.599], [1.979, 4.766, 18.583], [3.627, 8.873, 23.922], [0.01, 0.768, 18.378], [1.455, 4.048, 14.558], [1.875, 6.106, 22.155], [7.125, 6.433, 23.967], [0.094, 4.725, 20.31], [7.124, 4.992, 22.441], [1.874, 3.578, 21.96], [7.137, 5.508, 16.506], [5.377, 3.575, 21.958], [3.623, 10.241, 22.446], [5.378, 7.333, 18.044], [8.874, 8.826, 21.961], [7.162, 5.986, 18.54], [0.125, 6.433, 23.969], [5.372, 0.855, 22.157], [7.124, 1.183, 23.967], [7.091, 7.521, 19.952], [0.132, 6.014, 18.647], [1.507, 2.353, 17.862], [8.873, 2.33, 23.542], [3.625, 3.624, 23.916], [3.629, 9.962, 20.278], [1.876, 7.577, 23.547], [1.874, 0.856, 22.156], [0.123, 1.184, 23.969], [3.626, 6.431, 23.967], [3.712, 4.752, 20.341], [8.858, 4.701, 18.412], [0.351, 5.218, 16.752], [0.124, 10.243, 22.445], [3.624, 4.992, 22.441], [8.897, 8.581, 19.821], [8.788, 9.997, 18.375], [5.381, 3.356, 19.803], [3.664, 6.016, 18.581], [7.125, 4.746, 20.277], [5.596, 10.015, 18.201], [7.137, 2.196, 20.199], [5.375, 7.578, 23.543], [1.874, 2.329, 23.545], [0.123, 8.874, 23.92], [5.335, 8.721, 19.782], [3.605, 2.268, 19.669], [0.032, 0.254, 16.381], [8.874, 0.853, 22.154], [1.893, 8.704, 19.772], [5.372, 8.827, 21.958], [7.16, 0.808, 18.726], [8.956, 7.208, 18.221], [5.375, 6.104, 22.152], [8.795, 2.038, 18.154], [7.121, 8.875, 23.917], [0.118, 2.176, 20.011], [7.124, 3.626, 23.919], [7.085, 10.02, 20.345], [0.121, 3.625, 23.916], [0.124, 4.993, 22.442], [8.875, 7.578, 23.546], [8.875, 6.105, 22.155], [3.646, 7.499, 19.959], [8.884, 3.318, 19.864], [1.795, 7.317, 18.141], [3.44, 2.62, 15.86], [2.8, 9.764, 14.871], [0.16, 7.51, 20.109], [5.366, 4.798, 18.394], [2.481, 2.043, 13.384], [8.042, 7.531, 11.583], [8.912, 4.14, 15.969], [9.703, 5.438, 14.307], [3.67, 0.982, 17.685], [6.701, 9.492, 12.405], [5.332, 4.215, 15.616], [4.435, 5.156, 13.848], [0.232, 3.743, 12.435], [1.753, 9.972, 18.144], [7.768, 9.253, 14.437], [6.348, 8.301, 16.339], [0.959, 8.945, 16.024], [5.74, 2.164, 18.041]]}, "structure_after_r2SCAN": {"cell_angstrom": [10.5, 10.5, 29.0], "elements": "O O O O O O Si O Si Si Si O O O O O Si Si Si O O O O O O Si Si Si O O O Si O O O O Si O O O O Si O O O O Si Si O O Si Si O O Si O O O O O Si Si Si Si O O O Si O O O Si O O Hf O O Hf Hf Hf O O O Hf O O O O Hf O O O Hf O O Hf O O O O Hf O Hf O O Hf O O O O O O Hf Hf Hf O Hf Hf O O O Hf Hf O Hf O O O Hf O Hf O O O O O O O O Hf Hf O O Hf O O O O O La La La O La O La O O O Hg Hg La O", "tags": "0100011001001011101011011001110111101000011011110111000011000001101010102222111211211221221221212221112212222111221111111222111212112121212222111111111111111111111", "positions_angstrom": [[2.609, 7.785, 8.066], [6.281, 1.507, 12.552], [5.663, 5.964, 8.283], [4.306, 8.141, 6.118], [8.296, 1.01, 5.954], [8.192, 3.216, 11.513], [9.992, 0.12, 12.313], [8.242, 5.737, 7.278], [5.286, 4.387, 8.217], [0.905, 4.718, 13.26], [10.488, 8.053, 6.232], [6.395, 3.799, 7.207], [6.473, 6.631, 12.169], [2.153, 3.563, 5.498], [5.085, 3.756, 9.684], [1.286, 9.794, 9.162], [4.972, 6.481, 12.616], [8.825, 5.439, 5.792], [1.304, 8.196, 8.883], [3.838, 4.085, 7.555], [3.917, 1.585, 8.866], [4.654, 7.769, 13.696], [0.274, 1.742, 5.788], [8.859, 1.121, 12.926], [9.711, 9.206, 13.118], [6.728, 1.001, 6.285], [0.624, 3.317, 6.032], [3.669, 9.013, 13.426], [7.848, 6.947, 9.471], [9.772, -0.066, 10.678], [6.477, 1.127, 7.913], [5.211, 0.602, 8.791], [3.847, 6.812, 11.412], [5.74, 0.396, 10.276], [7.564, 3.033, 14.156], [6.797, 8.0, 7.302], [0.846, 3.418, 9.168], [1.538, 8.068, 5.714], [9.853, 0.628, 7.982], [2.889, 5.972, 6.043], [6.051, 10.086, 5.861], [2.278, 7.119, 11.672], [0.737, 1.876, 9.688], [4.785, 4.361, 5.138], [3.679, 2.39, 11.408], [2.354, 3.768, 9.634], [3.714, 2.871, 9.897], [0.149, 0.427, 9.361], [9.567, 6.902, 5.494], [10.184, 4.227, 9.974], [5.86, 0.098, 11.822], [9.51, 4.177, 11.445], [9.976, 4.324, 5.462], [4.895, 9.647, 8.182], [7.15, 6.618, 8.095], [6.222, 2.207, 5.301], [1.63, 5.831, 12.392], [1.368, 7.487, 10.364], [7.487, 4.775, 5.029], [0.604, 3.731, 7.586], [3.409, 4.463, 6.021], [5.507, 8.925, 6.864], [6.265, 3.812, 5.587], [7.708, 2.271, 12.752], [2.285, 8.394, 12.74], [0.049, 7.833, 7.884], [0.965, 0.573, 12.709], [2.859, 7.511, 6.482], [9.379, 5.602, 12.159], [9.984, 9.557, 5.883], [4.396, 10.148, 12.474], [9.77, 0.587, 6.375], [9.086, 3.595, 21.434], [2.093, 8.846, 21.441], [7.337, 10.26, 21.92], [3.837, 1.2, 23.448], [0.348, 10.006, 19.72], [2.064, 3.279, 19.371], [2.377, 3.842, 16.082], [5.588, 2.347, 23.022], [3.691, 5.285, 16.132], [2.038, 4.728, 17.954], [3.842, 8.891, 23.4], [0.265, 0.765, 17.928], [1.93, 3.784, 14.11], [2.09, 6.124, 21.632], [7.339, 6.45, 23.444], [0.341, 4.746, 19.81], [7.338, 5.01, 21.918], [2.089, 3.596, 21.437], [7.516, 5.221, 16.088], [5.591, 3.593, 21.435], [3.838, 10.259, 21.923], [5.55, 7.232, 17.585], [9.088, 8.844, 21.438], [7.412, 5.919, 18.029], [0.34, 6.45, 23.446], [5.587, 0.872, 21.634], [7.339, 1.201, 23.444], [7.304, 7.488, 19.423], [0.352, 6.084, 18.183], [1.766, 2.288, 17.417], [9.087, 2.347, 23.019], [3.84, 3.642, 23.394], [3.82, 9.959, 19.669], [2.091, 7.595, 23.024], [2.089, 0.874, 21.633], [0.338, 1.202, 23.446], [3.84, 6.448, 23.444], [3.818, 4.741, 19.773], [9.213, 4.665, 17.917], [0.587, 5.176, 15.936], [0.338, 10.261, 21.922], [3.839, 5.01, 21.918], [9.082, 8.595, 19.306], [9.031, 10.009, 17.829], [5.603, 3.308, 19.292], [3.829, 5.998, 18.103], [7.386, 4.716, 19.727], [5.833, 9.946, 17.729], [7.359, 2.168, 19.696], [5.589, 7.596, 23.02], [2.089, 2.347, 23.022], [0.338, 8.892, 23.397], [5.551, 8.652, 19.312], [3.825, 2.277, 19.178], [0.176, 0.656, 15.846], [9.088, 0.871, 21.632], [2.104, 8.694, 19.273], [5.587, 8.844, 21.435], [7.373, 0.776, 18.228], [9.166, 7.188, 17.718], [5.589, 6.122, 21.629], [8.986, 2.061, 17.654], [7.336, 8.893, 23.394], [0.324, 2.164, 19.51], [7.339, 3.644, 23.396], [7.338, 9.989, 19.818], [0.336, 3.643, 23.393], [0.338, 5.011, 21.919], [9.089, 7.596, 23.023], [9.089, 6.123, 21.632], [3.867, 7.48, 19.501], [9.108, 3.312, 19.41], [2.053, 7.217, 17.741], [3.791, 2.505, 15.517], [3.151, 9.855, 14.701], [0.344, 7.487, 19.609], [5.585, 4.751, 17.898], [2.901, 1.68, 13.285], [8.338, 7.575, 11.447], [9.134, 3.555, 15.816], [10.468, 5.449, 14.537], [3.877, 0.818, 17.326], [6.973, 9.493, 12.063], [5.619, 4.212, 15.23], [4.693, 5.115, 13.392], [0.148, 3.522, 12.454], [1.851, 9.939, 17.615], [7.712, 9.453, 14.213], [6.364, 8.264, 15.936], [0.867, 9.31, 15.166], [5.982, 2.122, 17.532]]}, "run_times": ["melt and quench of 2 cells with the learned potential PET-MAD, 64 runs (163 atoms): 2,840 to 6,545 s each on 4 vCPUs (AMD EPYC, Intel Xeon).", "r²SCAN relaxation, 112 runs (163 atoms): 130 to 1,193 s each on 16 vCPUs (AMD EPYC, Intel Xeon).", "HSE06 single point, 4 runs (163 atoms): 837 to 1,008 s each on 16 vCPUs (Intel Xeon)."]}